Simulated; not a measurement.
{"formula": "SrAu9Al2", "space_group": "I4_1/amd", "property": "relaxed structure and formation energy", "method": {"name": "r²SCAN", "program": "our DFT code", "known_error": "On alloys and other crystals with few anions or none in our tests, it missed measured formation enthalpies by 0.05 eV per atom and volumes by 1.5% on average. Its competing phases and elements may have used any of our builds. Put on one zero, their energies agreed within 0.13 meV per atom in nine of ten, but about one magnetic run in fifty ended in another state."}, "notes": ["A learned potential took the relaxation's first steps, and DFT finished it. No distortion of lower symmetry was looked for, except any that an order of spins or orbitals brings, so the crystal may be unstable against one.", "The values with spin–orbit coupling rest on a further run, with no atom moved. All the others leave it out. In our tests on six compounds, our DFT code and VASP differed by 0.01 eV per atom on average in the coupling's effect on the formation energy.", "The hull is built from a list of measured and predicted phases of these elements, in the same method. Most of those were relaxed by a learned potential and then loosely by DFT, which in a few left the potential's cell as it was.", "In our tests the cohesive energies of 22 transition metals missed by 0.4 eV per atom on average, and a compound carries its elements' errors in proportion.", "The states at the Fermi level are averaged over about 0.1 eV.", "A label such as Au1 counts that element's sites, in the structure's order.", "The formation energy is relative to fcc Sr (ferromagnetic in r²SCAN, unlike the real metal; the moments lower that metal by about 8 meV per Sr atom), fcc Au and fcc Al.", "Our list of phases has no other structure of this formula, so none was compared."], "values": {"formation_energy_eV_per_atom": -0.382, "energy_above_hull_meV_per_atom": 21, "cohesive_energy_eV_per_atom": 3.7, "band_gap_eV": 0.0, "states_at_fermi_level_per_eV_per_atom": 0.33, "unenhanced_sommerfeld_coefficient_mJ_per_K2_per_mol_of_atoms": 0.78, "density_g_per_cm3": 14.0, "volume_Å3_per_atom": 18.92, "magnetic_order": "none", "formation_energy_with_spin_orbit_eV_per_atom": -0.394, "band_gap_with_spin_orbit_eV": 0.0, "states_at_fermi_level_with_spin_orbit_per_eV_per_atom": 0.33, "dimensions_of_bonding": 3, "is_polar": false, "nearest_neighbours_Å": {"Au–Al": 2.71, "Sr–Au": 3.44}, "neighbours": {"Sr": "18 Au (8 at 3.44, 2 at 3.59 and 8 at 3.66 Å)", "Au1": "4 Al at 2.95 Å, 8 Au at 2.97 Å and 2 Sr at 3.59 Å", "Au2": "2 Al at 2.71 and 2.72 Å, 8 Au at 2.71 to 3.06 Å and 2 Sr at 3.44 and 3.66 Å", "Al": "10 Au (4 at 2.71, 4 at 2.72 and 2 at 2.95 Å)"}, "shortest_distances_of_other_pairs_Å": {"Sr–Al": 3.89}, "lowest_mixture_of_other_formulas": [{"formula": "SrAu5", "space_group": "P6/mmm", "share_of_atoms": 0.5, "formation_energy_eV_per_atom": -0.482, "structure_is_from": "the Materials Project"}, {"formula": "Au7Al4", "space_group": "P2_1/m", "share_of_atoms": 0.333, "formation_energy_eV_per_atom": -0.349, "structure_is_from": "our own calculations"}, {"formula": "Au8Al3", "space_group": "R-3c", "share_of_atoms": 0.167, "formation_energy_eV_per_atom": -0.274, "structure_is_from": "the Materials Project"}], "energy_above_that_mixture_meV_per_atom": 21}, "structure": {"origin_choice": 2, "cell": {"a": 11.241, "c": 7.186}, "sites": [["Sr", "4a", 0, 0.75, 0.125], ["Au", "4b", 0, 0.25, 0.375], ["Au", "32i", 0.1208, 0.0499, 0.1832], ["Al", "8d", 0, 0, 0.5]], "relaxed_in": "r²SCAN", "before_relaxation": {"source": "a calculated one from the Alexandria database", "space_group": "I4_1/amd", "origin_choice": 2, "cell": {"a": 11.412, "c": 7.188}, "sites": [["Sr", "4a", 0, 0.75, 0.125], ["Au", "4b", 0, 0.25, 0.375], ["Au", "32i", 0.1208, 0.0515, 0.1823], ["Al", "8d", 0, 0, 0.5]]}}, "notes_on_the_results": {"notes": ["The relaxed crystal is itself among the listed phases, one from Alexandria.", "No lower state came from starting with parallel spins."]}, "run_times": {"relaxation_and_ground_state": ["The learned potential PET-MAD, first guess at the structure, which DFT may not use (24 atoms): 13 s on 4 vCPUs (AMD EPYC).", "Our DFT code, r²SCAN single point, 2 runs (24 atoms): 14 s (96 k-points, light settings) and 52 s (24 k-points, spin-polarised) on 4 vCPUs.", "Our DFT code, r²SCAN single point, 3 runs (24 atoms): from 20 s (96 k-points, spin-polarised, light settings) to 34 s (256 k-points) on 16 vCPUs, summing to 76 s.", "Our DFT code, r²SCAN relaxation (24 atoms, 96 k-points, 6 steps): 25 s on 16 vCPUs (Intel Xeon).", "Our DFT code, r²SCAN single point with band energies (24 atoms, 96 k-points, bands at 72 k-points): 36 s on 16 vCPUs (Intel Xeon).", "Our DFT code, r²SCAN single point with density of states (24 atoms, 45 k-points, 360-point k-mesh for the density of states): 31 s on 16 vCPUs (Intel Xeon).", "Our DFT code, r²SCAN+SOC single point with density of states (24 atoms, 45 k-points, 360-point k-mesh for the density of states): 1.7 min on 16 vCPUs (Intel Xeon).", "Together these used 78 vCPU-minutes."]}}